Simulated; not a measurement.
{"material": "amorphous SiO₂/largely crystalline HfO₂ with an oxide layer of W, at 3.6×10¹⁴ cations/cm²", "family": "thinner and thicker dipole layers between amorphous silica and largely crystalline hafnia", "design": {"dopant": "W", "codopant": null, "share": 50, "cations": 4}, "added_cations_1e14_per_cm2": {"W": 3.63}, "method": "Learned potentials made this structure. NEP89 quenched the two films, and PET-MAD relaxed them, and then, with every mass set to 25 u, melted the middle of the stack at 5000 K, held it at 3200 K for 4.5 ps, cooled it to 1400 K in 9 ps and then to 100 K, and relaxed it. r²SCAN at 500 eV (PAW, Γ point, dipole correction) then relaxed it for up to 12 steps, towards 0.12 eV/Å. Atoms tagged 0 stayed where the potentials put them, and those tagged 2 moved as one body. The undoped stacks' and crystalline oxides' values were calculated beforehand in the DFT code, with the same PAW files. A threshold shift is the vacuum step of a blank, which is the same stack with a layer of HfO₂, less this stack's. The blank's layer has as many cations as this one. What HSE06 adds to the blank is taken from a blank with eight. No cell was tested for whether bonds still join the silica to the hafnia.", "check_against_measurements": "At this dose the method failed its check. With La, Al and Y, mean shifts from the blank were 0.165 V off, where predicting no shift gives 0.166, though the three came out in the measured order. From the stack with no layer, which wasn't the check's zero, they were 0.05 V off. The measured values were interpolated or scaled from other doses, and the other elements and quantities are unchecked at this one. No measured shift was compared for W.", "limits": "There is no silicon channel, gate metal or fixed charge, and the layer was put at the interface by hand. The potentials have no explicit long-range electrostatics. PET-MAD's energies favour large dipoles more than r²SCAN's do, so it probably exaggerates differences between layers. The slab's free faces can set its gap. The melt's height is fixed by an assumed volume for each oxide, which the added thickness mostly repeats.", "note": "This is one small glass. Its step scatters from glass to glass by 0.6 to 1.2 V, depending on the layer, so only the mean of many is a prediction. A state's shares are as the DFT code divides it among the atoms, and another division would give other shares.", "zero_of_the_shifts": "The blank only adds HfO₂ to HfO₂, which should shift nothing, yet its vacuum step lies 0.21 ± 0.05 V from that of the stack with no layer, for an unknown cause. So the zero of these shifts is unsure by about that much, and those from the blank were mostly more negative than the measured ones. This layer's mean shift is negative from the blank and positive from the stack with no layer, so the calculation doesn't show which way it moves a threshold.", "threshold_shift_of_all_cells_V": {"mean": -0.189, "standard_error": 0.075, "cells": 126, "mean_from_the_stack_with_no_layer": 0.023}, "r2SCAN": {"vacuum_step_hafnia_less_silica_eV": -0.425, "slab_gap_eV": 2.492, "highest_filled_state_shares": {"O": 0.96, "Si": 0.0, "Hf": 0.04, "W": 0.0}, "lowest_empty_state_shares": {"O": 0.39, "Si": 0.02, "Hf": 0.03, "W": 0.56}, "threshold_shift_V": -1.235, "largest_force_left_eV_per_angstrom": 0.052, "dopants": {"W": {"effective_coordination_number": 4.5, "oxygen_bond_angstrom": 1.823, "share_of_its_oxygens_on_Si": 0.21, "share_of_its_oxygens_on_Hf": 0.74}}, "Si_O_Si_bridges": 45, "oxygens_on_one_Si": 6, "O_O_bonds": 0}, "structure_from_the_learned_potentials": {"cell_angstrom": [10.5, 10.5, 29.0], "elements": "O Si O O O O Si O O O Si O O O Si O O Si O Si O Si O O O Si O Si Si O Si Si O O O O Si O O O O O Si O O O O O Si Si Si Si O O O O O O O O Si O O Si Si Si O O Si O Si O O Hf O Hf Hf Hf Hf O Hf O Hf Hf O O Hf O Hf O Hf O Hf O O Hf O O O Hf O Hf O O O O O O O O O O Hf O O O O O O O O O O O Hf Hf Hf O Hf O O Hf O O O O Hf O Hf O Hf O O O O O W O O O O O O W O W O W O O", "tags": "0101000010011010010001010111010000100011110111101101010110111110100100111122112212211212121122221111122122211221212221111222122111121211122221211111111111111111", "positions_angstrom": [[2.121, 7.28, 5.469], [6.45, 9.478, 9.93], [10.264, 1.556, 8.204], [3.062, 2.409, 12.317], [2.691, 8.242, 7.958], [8.355, 8.876, 7.024], [4.831, 10.38, 6.353], [0.05, 10.174, 6.243], [5.855, 0.806, 18.543], [6.27, 8.581, 8.592], [0.687, 0.964, 6.98], [1.2, 9.473, 14.046], [1.348, 2.604, 10.249], [10.127, 7.461, 5.84], [0.091, 10.413, 13.165], [0.096, 8.623, 8.256], [5.405, 4.219, 6.619], [4.976, 5.556, 10.401], [1.073, 3.748, 7.809], [0.381, 2.865, 8.963], [3.674, 9.359, 5.774], [8.462, 3.52, 10.624], [3.021, 3.514, 5.946], [7.632, 8.949, 10.873], [0.8, 4.905, 5.485], [4.508, 3.068, 12.053], [8.485, 4.696, 11.721], [2.647, 8.795, 13.583], [0.868, 6.426, 6.053], [7.002, 3.306, 9.871], [1.425, 3.586, 6.234], [3.498, 0.993, 8.575], [4.831, 1.484, 5.879], [4.603, 10.494, 7.945], [6.733, 0.568, 9.669], [6.742, 6.724, 6.862], [9.913, 8.779, 6.794], [4.023, 2.496, 8.178], [3.466, 0.822, 10.184], [3.824, 6.635, 10.706], [8.345, 7.16, 12.56], [6.245, 5.987, 11.328], [6.857, 8.356, 7.106], [2.589, 8.997, 10.5], [9.686, 9.399, 12.306], [9.657, 3.723, 9.592], [4.393, 4.117, 10.841], [1.055, 6.288, 7.672], [2.491, 7.46, 11.009], [7.505, 5.826, 12.321], [1.317, 7.613, 8.562], [8.189, 8.766, 12.379], [0.813, 2.128, 5.831], [7.004, 5.381, 13.83], [2.126, 0.716, 7.723], [3.428, 9.956, 12.718], [0.868, 0.959, 12.224], [6.137, 9.443, 6.11], [8.333, 2.023, 11.343], [1.286, 6.976, 10.063], [3.688, 9.996, 11.108], [0.82, 3.585, 12.739], [0.219, 2.101, 18.604], [5.452, 5.758, 7.232], [6.833, 1.843, 10.637], [3.242, 7.932, 6.441], [4.287, 6.706, 6.626], [5.14, 9.384, 10.855], [4.372, 2.923, 6.634], [5.309, 5.519, 8.839], [1.524, 2.381, 11.845], [8.338, 2.074, 19.245], [0.828, 10.107, 19.969], [9.609, 0.423, 19.325], [2.535, 3.37, 21.51], [4.286, 4.784, 21.996], [5.766, 5.469, 18.56], [0.169, 7.471, 18.117], [4.285, 10.031, 22.009], [6.04, 5.896, 21.715], [6.178, 9.1, 19.175], [9.534, 3.366, 21.514], [0.785, 4.781, 21.996], [2.424, 5.374, 19.151], [1.022, 0.693, 16.555], [2.535, 0.644, 21.713], [8.654, 5.977, 16.304], [4.284, 8.657, 23.481], [10.382, 9.727, 15.945], [7.782, 3.408, 23.468], [2.842, 6.872, 16.277], [9.911, 9.456, 17.985], [9.536, 2.115, 23.098], [2.535, 8.618, 21.526], [4.282, 3.412, 23.466], [0.786, 10.03, 22.009], [2.432, 3.571, 18.186], [5.62, 3.303, 18.088], [7.284, 9.36, 13.594], [5.27, 1.602, 16.774], [7.468, 4.442, 19.683], [7.787, 4.782, 21.999], [0.785, 6.216, 23.526], [1.073, 3.246, 15.684], [4.286, 0.973, 23.526], [6.033, 3.372, 21.512], [6.033, 8.619, 21.526], [6.614, 5.37, 16.52], [9.098, 6.319, 18.248], [0.786, 0.972, 23.528], [0.788, 3.41, 23.466], [7.497, 7.565, 15.482], [2.536, 7.363, 23.105], [4.314, 4.928, 19.894], [7.791, 6.216, 23.529], [9.535, 0.639, 21.718], [6.038, 0.644, 21.715], [10.137, 7.637, 16.105], [9.065, 4.12, 17.068], [8.318, 10.145, 16.192], [2.045, 8.568, 17.348], [9.537, 5.894, 21.711], [9.534, 8.615, 21.524], [4.286, 6.217, 23.525], [6.458, 2.455, 19.633], [7.784, 10.029, 22.011], [6.036, 2.12, 23.096], [3.406, 1.879, 16.398], [2.464, 9.161, 19.303], [5.724, 0.235, 15.365], [6.036, 8.943, 17.143], [2.536, 2.12, 23.095], [4.331, 9.486, 19.841], [2.534, 5.896, 21.71], [3.39, 8.232, 14.865], [6.456, 7.169, 19.113], [9.413, 3.921, 18.944], [7.786, 0.97, 23.531], [9.537, 7.362, 23.105], [0.786, 8.657, 23.481], [6.037, 7.365, 23.107], [3.973, 6.349, 17.842], [7.781, 8.656, 23.482], [1.392, 5.952, 17.366], [2.72, 0.778, 18.7], [4.939, 3.88, 13.376], [5.734, 4.617, 14.95], [9.803, 0.46, 14.42], [5.6, 1.91, 11.693], [4.243, 5.407, 15.429], [2.245, 7.546, 12.595], [6.104, 2.97, 15.508], [0.606, 4.749, 19.815], [6.924, 9.3, 15.551], [1.85, 5.744, 14.676], [0.751, 4.389, 14.436], [7.845, 10.003, 19.881], [1.941, 1.912, 17.614], [1.62, 7.308, 19.541], [9.644, 5.112, 14.663]]}, "structure_after_r2SCAN": {"cell_angstrom": [10.5, 10.5, 29.0], "elements": "O Si O O O O Si O O O Si O O O Si O O Si O Si O Si O O O Si O Si Si O Si Si O O O O Si O O O O O Si O O O O O Si Si Si Si O O O O O O O O Si O O Si Si Si O O Si O Si O O Hf O Hf Hf Hf Hf O Hf O Hf Hf O O Hf O Hf O Hf O Hf O O Hf O O O Hf O Hf O O O O O O O O O O Hf O O O O O O O O O O O Hf Hf Hf O Hf O O Hf O O O O Hf O Hf O Hf O O O O O W O O O O O O W O W O W O O", "tags": "0101000010011010010001010111010000100011110111101101010110111110100100111122112212211212121122221111122122211221212221111222122111121211122221211111111111111111", "positions_angstrom": [[2.121, 7.28, 5.469], [6.468, 9.493, 9.914], [10.264, 1.556, 8.204], [3.091, 2.406, 12.298], [2.691, 8.242, 7.958], [8.355, 8.876, 7.024], [4.831, 10.38, 6.353], [0.05, 10.174, 6.243], [5.924, 0.79, 18.445], [6.27, 8.581, 8.592], [0.687, 0.964, 6.98], [1.221, 9.483, 13.994], [1.38, 2.608, 10.217], [10.127, 7.461, 5.84], [0.12, 10.413, 13.102], [0.096, 8.623, 8.256], [5.405, 4.219, 6.619], [4.977, 5.555, 10.4], [1.073, 3.748, 7.809], [0.381, 2.865, 8.963], [3.674, 9.359, 5.774], [8.465, 3.511, 10.606], [3.021, 3.514, 5.946], [7.68, 8.974, 10.812], [0.8, 4.905, 5.485], [4.536, 3.067, 12.035], [8.477, 4.675, 11.706], [2.668, 8.801, 13.561], [0.868, 6.426, 6.053], [7.016, 3.303, 9.835], [1.425, 3.586, 6.234], [3.498, 0.993, 8.575], [4.831, 1.484, 5.879], [4.603, 10.494, 7.945], [6.731, 0.579, 9.618], [6.742, 6.724, 6.862], [9.913, 8.779, 6.794], [4.023, 2.496, 8.178], [3.479, 0.822, 10.177], [3.817, 6.623, 10.694], [8.398, 7.158, 12.459], [6.252, 5.998, 11.306], [6.857, 8.356, 7.106], [2.626, 8.995, 10.475], [9.747, 9.383, 12.23], [9.667, 3.729, 9.587], [4.407, 4.108, 10.818], [1.055, 6.288, 7.672], [2.5, 7.467, 10.997], [7.525, 5.838, 12.286], [1.317, 7.613, 8.562], [8.246, 8.766, 12.312], [0.813, 2.128, 5.831], [7.032, 5.434, 13.796], [2.126, 0.716, 7.723], [3.453, 9.96, 12.7], [0.908, 0.948, 12.16], [6.137, 9.443, 6.11], [8.342, 2.008, 11.303], [1.282, 6.994, 10.062], [3.715, 9.996, 11.096], [0.842, 3.574, 12.686], [0.275, 2.072, 18.497], [5.452, 5.758, 7.232], [6.843, 1.842, 10.6], [3.242, 7.932, 6.441], [4.287, 6.706, 6.626], [5.171, 9.392, 10.851], [4.372, 2.923, 6.634], [5.309, 5.519, 8.839], [1.561, 2.375, 11.81], [8.392, 2.046, 19.161], [0.886, 10.057, 19.881], [9.668, 0.41, 19.266], [2.604, 3.309, 21.428], [4.355, 4.723, 21.914], [5.824, 5.455, 18.502], [0.235, 7.486, 18.058], [4.354, 9.97, 21.928], [6.109, 5.835, 21.634], [6.248, 9.074, 19.098], [9.603, 3.305, 21.432], [0.854, 4.72, 21.914], [2.48, 5.338, 19.082], [1.093, 0.666, 16.442], [2.604, 0.583, 21.632], [8.71, 5.988, 16.262], [4.353, 8.596, 23.4], [10.386, 9.742, 15.869], [7.85, 3.348, 23.387], [2.896, 6.846, 16.238], [9.967, 9.473, 17.898], [9.605, 2.054, 23.016], [2.604, 8.557, 21.444], [4.351, 3.351, 23.385], [0.855, 9.969, 21.928], [2.489, 3.538, 18.111], [5.692, 3.294, 17.992], [7.344, 9.36, 13.519], [5.333, 1.597, 16.679], [7.531, 4.413, 19.607], [7.856, 4.721, 21.918], [0.854, 6.155, 23.445], [1.105, 3.244, 15.644], [4.355, 0.912, 23.445], [6.101, 3.311, 21.43], [6.102, 8.558, 21.445], [6.672, 5.383, 16.464], [9.176, 6.324, 18.182], [0.855, 0.911, 23.446], [0.857, 3.349, 23.385], [7.576, 7.584, 15.423], [2.605, 7.302, 23.024], [4.377, 4.889, 19.817], [7.86, 6.155, 23.448], [9.604, 0.578, 21.637], [6.106, 0.583, 21.634], [10.22, 7.645, 16.044], [9.104, 4.117, 17.0], [8.332, 10.172, 16.133], [2.127, 8.546, 17.296], [9.606, 5.833, 21.63], [9.602, 8.554, 21.443], [4.354, 6.156, 23.444], [6.512, 2.429, 19.539], [7.853, 9.968, 21.93], [6.105, 2.059, 23.015], [3.471, 1.892, 16.295], [2.538, 9.139, 19.238], [5.734, 0.214, 15.266], [6.068, 8.934, 17.068], [2.605, 2.059, 23.014], [4.406, 9.458, 19.763], [2.603, 5.835, 21.629], [3.428, 8.217, 14.82], [6.562, 7.153, 19.003], [9.476, 3.88, 18.865], [7.855, 0.91, 23.45], [9.606, 7.301, 23.024], [0.855, 8.596, 23.4], [6.106, 7.304, 23.025], [4.04, 6.331, 17.785], [7.85, 8.595, 23.401], [1.439, 5.941, 17.292], [2.768, 0.754, 18.602], [4.989, 3.885, 13.336], [5.797, 4.606, 14.916], [9.81, 0.473, 14.333], [5.616, 1.904, 11.655], [4.283, 5.327, 15.428], [2.246, 7.562, 12.574], [6.215, 2.956, 15.434], [0.669, 4.708, 19.734], [6.953, 9.304, 15.482], [1.917, 5.707, 14.6], [0.788, 4.379, 14.386], [7.918, 9.964, 19.794], [2.001, 1.889, 17.506], [1.694, 7.277, 19.465], [9.698, 5.134, 14.612]]}, "run_times": ["melt and quench of 2 cells with the learned potential PET-MAD, 64 runs (160 atoms): 2,167 to 4,503 s each on 4 vCPUs (AMD EPYC, Intel Xeon).", "r²SCAN relaxation, 128 runs (160 atoms): 120 to 863 s each on 16 vCPUs (AMD EPYC, Intel Xeon).", "HSE06 single point, 4 runs (160 atoms): 440 to 1,287 s each on 16 vCPUs (AMD EPYC, Intel Xeon)."]}